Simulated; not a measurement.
{"formula": "Zr2V4Ga3N3", "space_group": "C2/c", "property": "relaxed structure and formation energy", "method": {"name": "r²SCAN", "program": "dft", "known_error": "On magnetic metals in our tests, it missed measured formation enthalpies by 0.08 eV per atom and volumes by 2% on average. Its competing phases and elements may have used any of our builds. Put on one zero, their energies agreed within 0.13 meV per atom in nine of ten, but about one magnetic run in fifty ended in another state."}, "notes": ["A learned potential took the relaxation's first steps, and DFT finished it. No distortion of lower symmetry was looked for, except any that an order of spins or orbitals brings, so the crystal may be unstable against one.", "The hull is built from a list of measured and predicted phases of these elements, in the same method. Most of those were relaxed by a learned potential and then loosely by DFT, which in a few left the potential's cell as it was.", "In our tests the cohesive energies of 22 transition metals missed by 0.4 eV per atom on average, and a compound carries its elements' errors in proportion.", "The states at the Fermi level are averaged over about 0.1 eV.", "A label such as V1 counts that element's sites, in the structure's order.", "Our list of phases has no other structure of this formula, so none was compared."], "caution": "Some of these results are doubtful; see the notes after them.", "structure": {"cell": {"a": 9.07, "b": 5.252, "c": 13.223, "beta": 103.23}, "sites": [["Zr", "8f", 0.0439, 0.0819, 0.8869], ["V", "8f", 0.1094, 0.4167, 0.0757], ["V", "8f", 0.2245, 0.4178, 0.4243], ["Ga", "4e", 0, 0.4466, 0.25], ["Ga", "8f", 0.2353, 0.1519, 0.2501], ["N", "4c", 0.25, 0.25, 0], ["N", "8f", 0.0812, 0.2442, 0.4998]], "relaxed_in": "r²SCAN", "before_relaxation": {"source": "a calculated one from the Open Quantum Materials Database", "space_group": "C2/c", "cell": {"a": 9.068, "b": 5.256, "c": 13.213, "beta": 103.43}, "sites": [["Zr", "8f", 0.0432, 0.0816, 0.8857], ["V", "8f", 0.1096, 0.4168, 0.0742], ["V", "8f", 0.2243, 0.4183, 0.4255], ["Ga", "4e", 0, 0.4375, 0.25], ["Ga", "8f", 0.2392, 0.1549, 0.2498], ["N", "4c", 0.25, 0.25, 0], ["N", "8f", 0.0817, 0.2451, 0.4998]]}}, "values": {"formation_energy_eV_per_atom": -1.075, "energy_above_hull_meV_per_atom": 0, "cohesive_energy_eV_per_atom": 5.49, "band_gap_eV": 0.0, "states_at_fermi_level_per_eV_per_atom": 0.45, "unenhanced_sommerfeld_coefficient_mJ_per_K2_per_mol_of_atoms": 1.05, "density_g_per_cm3": 6.9, "volume_Å3_per_atom": 12.77, "magnetic_order": "antiferromagnetic", "kind_of_order_is_decided_in_this_method": true, "net_moment_μB_per_formula_unit": 0.0, "dimensions_of_bonding": 3, "is_polar": false, "nearest_neighbours_Å": {"V–N": 1.99, "Zr–N": 2.24, "Ga–Ga": 2.63}, "neighbours": {"Zr": "3 N (1 at 2.24, 1 at 2.25 and 1 at 2.29 Å), 8 V at 3.00 to 3.08 Å, 6 Ga at 3.02 to 3.30 Å and 2 Zr at 3.38 and 3.52 Å", "V1 and V2": "3 N at 1.99 to 2.03 Å, 5 V (2 at 2.61 to 2.63 and 3 at 3.02 to 3.03 Å), 3 Ga at 2.71 to 2.72 Å and 4 Zr at 3.00 to 3.08 Å", "Ga1 and Ga2": "4 Ga at 2.63 to 2.64 Å, 4 V at 2.71 to 2.72 Å and 4 Zr at 3.02 to 3.30 Å", "N1 and N2": "4 V at 1.99 to 2.03 Å and 2 Zr at 2.24 to 2.29 Å [NV₄Zr₂ octahedron, angles 80 to 98°]"}, "lowest_mixture_of_other_formulas": [{"formula": "V2N", "space_group": "P-31m", "share_of_atoms": 0.333, "formation_energy_eV_per_atom": -1.094, "structure_is_from": "the Materials Project"}, {"formula": "ZrN", "space_group": "P6_3/mmc", "share_of_atoms": 0.278, "formation_energy_eV_per_atom": -1.953, "structure_is_from": "our own calculations"}, {"formula": "V2Ga5", "space_group": "P4/mbm", "share_of_atoms": 0.194, "formation_energy_eV_per_atom": -0.305, "structure_is_from": "the Materials Project"}, {"formula": "ZrV2Ga4", "space_group": "I4/mmm", "share_of_atoms": 0.194, "formation_energy_eV_per_atom": -0.498, "structure_is_from": "the Materials Project"}], "energy_above_that_mixture_meV_per_atom": -12}, "notes_on_the_results": {"notes": ["Through its 3 N, Zr shares edges with 1 Zr and 2 V, and corners with 1 Zr (Zr–N–Zr 180°) and 8 V. Through its 3 N, each V shares edges with 1 Zr and 2 V, and corners with 4 Zr and 5 V (V–N–V 97 to 180°). That count leaves out Ga.", "The formation energy is relative to ω-Zr (lower in r²SCAN than its usual form), bcc V, α-Ga and N₂ molecules.", "The ZrN in the mixture lies 16 meV per atom below a measured form, which is in space group Fm-3m (COD 1538058).", "Only some starts reach its moments, and DFT often gives such a metal moments that the real one lacks, so this one's may not be real."]}, "run_times": {"relaxation_and_ground_state": ["The learned potential PET-OMat, first guess at the structure, which DFT may not use (24 atoms): 13 s on 4 vCPUs (AMD EPYC).", "r²SCAN single point (24 atoms, 36 k-points, spin-polarised): 52 s on 4 vCPUs (Intel Xeon).", "r²SCAN single point, 57 runs: from 9 s (24 atoms, 120 k-points, light settings) to 2.0 min (24 atoms, 288 k-points, spin-polarised) on 16 vCPUs, summing to 57 min.", "r²SCAN relaxation, 5 runs (24 atoms, spin-polarised): from 55 s (147 k-points, 6 steps) to 2.0 min (144 k-points, 7 steps) on 16 vCPUs, summing to 7.0 min.", "r²SCAN single point with band energies (24 atoms, 288 k-points, bands at 203 k-points, spin-polarised): 96 s on 16 vCPUs (AMD EPYC).", "Together these used 18 vCPU-hours."]}}